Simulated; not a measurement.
{"formula": "Pd5Se8", "space_group": "F-43m", "property": "electric field gradients and quadrupole couplings", "method": {"name": "r²SCAN", "program": "dft", "known_error": "In our tests on 74 crystals, 83 quadrupole couplings of various elements lay typically 10% from the measured ones, and within 25% four times in five, though small ones can be far off."}, "notes": ["The gradients are for atoms at rest. Vzz is the tensor's principal value of largest size. A site's number counts its element's sites in the structure's order."], "structure": {"cell": {"a": 10.49}, "sites": [["Pd", "4a", 0, 0, 0], ["Pd", "16e", 0.3768, 0.3768, 0.3768], ["Se", "16e", 0.1359, 0.1359, 0.1359], ["Se", "16e", 0.6158, 0.6158, 0.6158]], "relaxed_in": "r²SCAN", "starting_structure": "a calculated one from the Alexandria database"}, "values": {"sites": {"Pd1": {"Vzz_1e21_V_per_m2": 0.0}, "Pd2": {"Vzz_1e21_V_per_m2": null}, "Se1": {"Vzz_1e21_V_per_m2": 1.66, "asymmetry": 0.0, "Vzz_axis": "along ⟨111⟩ (towards a neighbouring Pd)"}, "Se2": {"Vzz_1e21_V_per_m2": -3.96, "asymmetry": 0.0, "Vzz_axis": "along ⟨111⟩"}}}, "ground_state": {"method": "r²SCAN", "program": "dft", "energy_above_hull_meV_per_atom": 45, "magnetic_order": "none"}, "notes_on_the_results": {"notes": ["In 10²¹ V/m², Vzz comes out as −3.06 (asymmetry 0.00) at Pd2. That isn't given as a value, since it's what is left of large parts that cancel, on which our codes have disagreed.", "By Löwdin's projections, Se1's p orbital along the axis of Vzz holds 1.45 electrons, and the two across it 1.45 each on average; Se2's p orbital along the axis of Vzz holds 1.47 electrons, and the two across it 1.42 each on average. These counts move charge from anions to cations, so they compare only between sites with like neighbours, and to about 0.03 electron. In our tests an imbalance of under 0.2 electron followed the gradient poorly."]}, "run_times": {"this_property": ["r²SCAN single point with electric field gradients, 2 runs (13 atoms): 22 s (7×7×7 k-mesh) and 31 s (9×9×9 k-mesh) on 4 vCPUs (AMD EPYC).", "r²SCAN single point (13 atoms, 7×7×7 k-mesh): 29 s on 4 vCPUs (AMD EPYC).", "Together these used 5.5 vCPU-minutes."]}}